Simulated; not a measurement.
{"title": "HCl breaking the Ge–Si dimer bond of (*Si)₂(*SiCl)GeCl, on Si₀.₅Ge₀.₅(100)-(2×1), with one Cl on each dimer atom, at site 2", "sort": "cleavage of a dimer bond", "process": "chemical etching, by neutral molecules or atoms in a vacuum, with no ions, light or solvent", "equation": "(*Si)₂(*SiCl)GeCl + HCl(g) → (*Si)₂GeCl₂ + *SiHCl", "notation": "A star marks an atom that is bound to the rest of the solid, a dot a dangling bond, and (g) one molecule or atom in the gas.", "surface": "Si₀.₅Ge₀.₅(100)-(2×1), with one Cl on each dimer atom.", "molecules": ["HCl, hydrogen chloride"], "series": [{"series": "A molecule breaks one of a surface atom's bonds (the proton's relay: none; the surface: Si₀.₅Ge₀.₅(100)-(2×1), with one Cl on each dimer atom; the site: 2; the bond: to *SiCl (a dimer bond); the atom's end groups: Cl; the atom's bonds to the solid: 3)", "what_changes": "the etchant", "here": "HCl"}, {"series": "A molecule breaks one of a surface atom's bonds (the etchant: HCl; the proton's relay: none; the surface: Si₀.₅Ge₀.₅(100)-(2×1), with one Cl on each dimer atom; the site: 2; the atom's end groups: Cl; the atom's bonds to the solid: 3; the kind of bond: one to the solid)", "what_changes": "the bond", "here": "to *SiCl (a dimer bond)"}, {"series": "A molecule breaks one of a surface atom's bonds (the etchant: HCl; the proton's relay: none; the atom's end groups: Cl; the atom's bonds to the solid: 3; the kind of bond: one to the solid)", "what_changes": "the surface and its site, and where an atom has unlike bonds the one that breaks", "here": "Si₀.₅Ge₀.₅(100)-(2×1), with one Cl on each dimer atom; site 2; (*Si)₂(*SiCl)GeCl; bond to *SiCl (a dimer bond)"}, {"series": "A molecule breaks one of a surface atom's bonds (the etchant: HCl; the proton's relay: none; the surface: Si₀.₅Ge₀.₅(100)-(2×1), with one Cl on each dimer atom; the site: 2; the atom's end groups at first: Cl; the kind of bond: one to the solid; the earlier steps' gas: HCl)", "what_changes": "the number of earlier steps on that atom, and where an atom has unlike bonds the one that breaks", "here": "0, (*Si)₂(*SiCl)GeCl, bond to *SiCl (a dimer bond)"}, {"series": "A molecule breaks one of a surface atom's bonds (the etchant: HCl; the proton's relay: none; the surface: Si₀.₅Ge₀.₅(100)-(2×1), with one Cl on each dimer atom; the site: 2; the atom's end groups at first: Cl; the kind of bond: one to the solid; the earlier steps' gas: Cl₂)", "what_changes": "the number of earlier steps on that atom, and where an atom has unlike bonds the one that breaks", "here": "0, (*Si)₂(*SiCl)GeCl, bond to *SiCl (a dimer bond)"}, {"series": "A molecule breaks one of a surface atom's bonds (the etchant: HX; the proton's relay: none; the surface: Si₀.₅Ge₀.₅(100)-(2×1), with one X on each dimer atom; the site: atom 50, (*Si)₂(*SiX)GeX; the bond: to *SiX (a dimer bond); the atom's end groups: X; the atom's bonds to the solid: 3)", "what_changes": "the halogen X", "here": "Cl"}], "method": {"slab": "The slab was cut from the bulk crystal, with 7 atomic layers and an H-capped back. The lowest 2 layers and their H are held. For this record DFT relaxed all but the 32 held atoms of the slab's 80 (Ge₂₈Si₂₈H₁₆Cl₈), in a periodic cell of 11.07 by 11.07 Å at 90° (1.22 nm²) that is 27.5 Å high.", "dft": "Plane-wave PAW DFT, with a cutoff of 510 eV (around which the plane waves fade out), a 2×2 mesh of k-points shifted from Γ by 0.5 and 0.5 of a step, Gaussian smearing of 0.01 eV and a dipole correction. Each gas is one molecule in a box, at the same cutoff. Structures were converged on r²SCAN+rVV10's own forces, to 0.03 eV/Å unless a doubt says otherwise, by our optimiser, in which a learned potential only chooses the next point. Each energy is then a single point with a search for lower electronic states, magnetic ones included. The values in HSE06-D3(BJ), rev-vdW-DF2, RPBE and ωB97M-V are such single points on r²SCAN+rVV10's structures, and not those methods' own minima or saddles. RPBE has no dispersion term, so can put a state that dispersion binds, as it does a large adsorbed molecule, far too high.", "search": "Paths were searched with the potential PET-MAD (PET-MAD-S 1.6, learned from r²SCAN without spin), with D3(BJ) added. From 1 choice of reacting atoms it relaxed 80 poses with the bonds half made, tried to climb from 3 of them to saddles, and drove the bonds from 26 other starts, and found 0 paths. 2 of the lowest paths were then tried in DFT. The record gives one that runs downhill from the gas if there is one, and otherwise the lowest, preferring those without side reactions. Each saddle has a negative curvature in DFT, and was followed down on both sides. A lower path, or another reaction altogether, may exist. Any barrier between the gas and the path's start wasn't searched for in DFT. Beside those counts, a second search from 23 new starts, with another learned potential, offered DFT two further paths. The path that is given came from it.", "zero_point_terms": "They are harmonic, from the vibrations of 10 atoms at and around the reacting bonds, with all the others held.", "warnings": "The optimiser's points go through the program's interface for dynamics, which can warn of a trajectory's energy whenever the search jumps to an unrelated structure. A real change of electronic state at a given structure shows against its single point, and is then listed as a doubt."}, "known_errors": ["Where 17 saddles from the same search were set against experiments, mostly for small molecules on silicon and metals, r²SCAN+rVV10's energy from the gas was off by 0.38 eV on average (70% of their mean size), and too low in 16. Against seven measured activation energies of eliminations from silanes, halodisilanes and germanes in the gas, r²SCAN+rVV10 with zero-point terms was off by 0.18 eV on average (8%), and missed our mark on the changes between like reactions (0.28 eV off, or about 100% of their mean size). On those molecules ωB97M-V (7%) and CCSD(T) (5%) met our marks. The highest step of one atom's removal didn't predict the measured activation energies of eight whole etches of Si and SiO₂, and missed our mark. Three of those, all by halogens or their atoms, had a stage for which no path to a stable product was found, and the other five were off by 0.8 eV on average (about 80%).", "In a random 44 steps with a whole barrier, a harder search from another seed moved that by a mean 0.04 eV (3%), and lowered no highest saddle by over 0.05 eV, but in two it found only a barrier 0.3 or 0.5 eV (5 or 48%) higher. Of eight with a partial or stray path, it lowered one by 1.05 eV (75% of those barriers' mean). Of 11 with no barrier, it gave a saddle in one. ", "Energies are electronic ones, extrapolated to no smearing, with no zero-point, thermal or entropy terms and no spin–orbit coupling. They hold for this slab and coverage, and the slab's size wasn't varied for this case."], "doubts": ["The alloy is one random arrangement, with each layer half Ge and every dimer Si–Ge, whereas Ge gathers at a real face."], "reacting_bonds": {"mechanism_searched": "The reacting Ge atom gains Cl, and the Si atom from which it parts gains H.", "site_and_mechanism": "directly", "bonds_to_form": ["Ge50–Cl81", "Si53–H82"], "bonds_to_break": ["Cl81–H82", "Ge50–Si53"]}, "outcome": "One saddle was found on the path.", "values": [{"quantity": "barrier", "definition": "The energy of the saddle less that of the path's start.", "eV": {"r²SCAN+rVV10": 1.67, "HSE06-D3(BJ)": 1.85, "rev-vdW-DF2": 1.57, "RPBE": 2.22, "ωB97M-V": 1.94}, "agreement": "The slab's 4 methods with dispersion span 0.37 eV, or 22% of r²SCAN+rVV10's value.", "zero_point_term_to_add_eV": {"r²SCAN+rVV10": -0.06}}, {"quantity": "saddle's energy from the gas", "definition": "The energy of the saddle less that of the reactants apart. It's negative where the saddle lies below the gas's level.", "eV": {"r²SCAN+rVV10": 1.5, "HSE06-D3(BJ)": 1.66, "rev-vdW-DF2": 1.42, "RPBE": 2.26, "ωB97M-V": 1.78}, "agreement": "The slab's 4 methods with dispersion agree on the sign, and span 0.36 eV, or 24% of r²SCAN+rVV10's value. RPBE, without dispersion, has the same sign as r²SCAN+rVV10.", "zero_point_term_to_add_eV": {"r²SCAN+rVV10": -0.03}}, {"quantity": "reverse barrier", "definition": "The energy of the saddle less that of the path's end.", "eV": {"r²SCAN+rVV10": 1.34, "HSE06-D3(BJ)": 1.49, "rev-vdW-DF2": 1.18, "RPBE": 1.17, "ωB97M-V": 1.69}, "agreement": "The slab's 4 methods with dispersion span 0.51 eV, or 38% of r²SCAN+rVV10's value.", "zero_point_term_to_add_eV": {"r²SCAN+rVV10": -0.1}}, {"quantity": "largest rise", "definition": "Each method's own largest rise from one state to a later one, between the reactants and the products, among the states that it calculated. In r²SCAN+rVV10 it's from the path's start to the saddle.", "eV": {"r²SCAN+rVV10": 1.67, "HSE06-D3(BJ)": 1.85, "rev-vdW-DF2": 1.57, "RPBE": 2.26, "ωB97M-V": 1.94}, "agreement": "The slab's 4 methods with dispersion span 0.37 eV, or 22% of r²SCAN+rVV10's value.", "zero_point_term_to_add_eV": {"r²SCAN+rVV10": -0.06}}, {"quantity": "adsorption energy", "definition": "The energy of the path's start less that of the reactants apart. It's negative where the gas binds, before it reacts. Only places near the reacting sites were searched.", "eV": {"r²SCAN+rVV10": -0.16, "HSE06-D3(BJ)": -0.18, "rev-vdW-DF2": -0.15, "RPBE": 0.04, "ωB97M-V": -0.16}, "agreement": "The slab's 4 methods with dispersion agree on the sign, and span 0.03 eV, or 19% of r²SCAN+rVV10's value. RPBE, without dispersion, has the opposite sign to r²SCAN+rVV10.", "zero_point_term_to_add_eV": {"r²SCAN+rVV10": 0.03}}, {"quantity": "reaction energy", "definition": "The energy of the path's end less that of the reactants apart. It's negative where the step releases energy. The product is the minimum in which this path ends, and may not be the lowest.", "eV": {"r²SCAN+rVV10": 0.16, "HSE06-D3(BJ)": 0.17, "rev-vdW-DF2": 0.24, "RPBE": 1.1, "ωB97M-V": 0.09}, "agreement": "The slab's 4 methods with dispersion agree on the sign, and span 0.15 eV, or 94% of r²SCAN+rVV10's value. RPBE, without dispersion, has the same sign as r²SCAN+rVV10.", "zero_point_term_to_add_eV": {"r²SCAN+rVV10": 0.07}}, {"quantity": "reaction energy to the lowest product found", "definition": "The same equation's energy, to the lowest product found, which was built from another form of it by exchanging the places of unlike groups on one or two atoms, and relaxed by DFT. No path to that product was calculated. This case's series take this value. Its route or site: directly. In it Ge50 is bonded to Cl74, Cl81, Si47 and Si42; Si53 is bonded to H82, Cl77, Ge46 and Ge45; Cl81 is bonded to Ge50; H82 is bonded to Si53.", "eV": {"r²SCAN+rVV10": -0.14, "HSE06-D3(BJ)": -0.11, "rev-vdW-DF2": -0.03, "RPBE": 0.89, "ωB97M-V": -0.26}, "agreement": "The slab's 4 methods with dispersion agree on the sign, and span 0.23 eV, or 164% of r²SCAN+rVV10's value. RPBE, without dispersion, has the opposite sign to r²SCAN+rVV10."}], "rate_constants": {"about": "log₁₀ of rates in s⁻¹ over one saddle at one site, by harmonic transition-state theory. Each takes its method's energies, and r²SCAN+rVV10's quantum vibrations of the atoms that the zero-point terms cover, with those under 50 cm⁻¹ raised to that. The spread is that of the methods with dispersion. It isn't the whole error, since tunnelling, other paths, anharmonic motion and the other atoms' entropy are left out. None is given where a barrier is too low for the theory, or from a molecule that the method binds by under 3kT. They haven't been checked against measurements, and aren't rates of growth or etching.", "tables": [{"of": "From the gas over the saddle. It's for a free site and an ideal gas at 1 Torr, and holds while adsorbed molecules mostly desorb again. None is given where they would mostly fill the site.", "rates": [{"celsius": 25, "log10_per_second": {"r²SCAN+rVV10": -22.3, "HSE06-D3(BJ)": -25.0, "rev-vdW-DF2": -20.9, "RPBE": -35.1, "ωB97M-V": -27.0}, "spread_in_decades": 6.1}, {"celsius": 250, "log10_per_second": {"r²SCAN+rVV10": -11.6, "HSE06-D3(BJ)": -13.1, "rev-vdW-DF2": -10.8, "RPBE": -18.9, "ωB97M-V": -14.2}, "spread_in_decades": 3.4}, {"celsius": 600, "log10_per_second": {"r²SCAN+rVV10": -5.8, "HSE06-D3(BJ)": -6.7, "rev-vdW-DF2": -5.3, "RPBE": -10.1, "ωB97M-V": -7.3}, "spread_in_decades": 2.0}]}, {"of": "From the path's start over the saddle. The molecule can desorb instead, so this doesn't rank gases by how readily they react.", "rates": [{"celsius": 25, "log10_per_second": {"r²SCAN+rVV10": -15.7, "HSE06-D3(BJ)": -18.7, "rev-vdW-DF2": -14.0, "RPBE": null, "ωB97M-V": -20.2}, "spread_in_decades": 6.2}, {"celsius": 250, "log10_per_second": {"r²SCAN+rVV10": null, "HSE06-D3(BJ)": -5.8, "rev-vdW-DF2": null, "RPBE": null, "ωB97M-V": null}}]}, {"of": "Backwards from the path's end over the saddle.", "rates": [{"celsius": 25, "log10_per_second": {"r²SCAN+rVV10": -8.4, "HSE06-D3(BJ)": -10.9, "rev-vdW-DF2": -5.7, "RPBE": -5.5, "ωB97M-V": -14.3}, "spread_in_decades": 8.6}, {"celsius": 250, "log10_per_second": {"r²SCAN+rVV10": 0.8, "HSE06-D3(BJ)": -0.6, "rev-vdW-DF2": 2.4, "RPBE": 2.5, "ωB97M-V": -2.5}, "spread_in_decades": 4.9}, {"celsius": 600, "log10_per_second": {"r²SCAN+rVV10": 5.8, "HSE06-D3(BJ)": 5.0, "rev-vdW-DF2": 6.8, "RPBE": 6.8, "ωB97M-V": 3.8}, "spread_in_decades": 3.0}]}]}, "states": {"about": "All of these are r²SCAN+rVV10's, unless a key names another method. An atom's number is its place in the cell, and a bonded neighbour is any atom within about 1.3 times the sum of the covalent radii, which at a saddle can be a mere contact. Energies count from the surface before the step, with any arriving gas far away. An imaginary wavenumber is from DFT's curvature along a direction that the optimiser's model gave, so its size is a lower limit. Stiff vibrations are the harmonic ones above 1300 cm⁻¹, of the atoms around the reacting bonds alone. Bader's charges are left out where their basins were doubtful, and on a slab with covalent bonds between like atoms, where their signs can mislead. Löwdin's are on another scale, and are too positive by the electrons that their orbitals miss, as their mean shows. A slab's gap and edges are those of the whole thin slab at its k-points, surface states and underside included, so they aren't the material's own. Those points omit Γ, so they can overstate even the slab's gap, and serve only to compare states. Where a molecule has no bound empty level, its LUMO is a state of its box. The dipole is the whole cell's, and is positive where its positive end is on top.", "in_order": [{"state": "the surface before the step", "is": "a minimum", "lengths_Å": {"Ge50–Si53": 2.46}, "bonded_neighbours_Å": {"Ge50": "Cl74 2.16, Si47 2.40, Si42 2.41, Si53 2.46", "Si53": "Cl77 2.04, Ge46 2.38, Ge45 2.39, Ge50 2.46"}, "loewdin_charges_e": {"Ge50": 0.25, "Si53": 0.45, "mean of all atoms": 0.04}, "gap_eV": {"r²SCAN+rVV10": 1.48, "HSE06-D3(BJ)": 1.89}, "band_edges_from_the_vacuum_eV": {"r²SCAN+rVV10": {"highest_filled": -6.31, "lowest_empty": -4.83}, "HSE06-D3(BJ)": {"highest_filled": -6.61, "lowest_empty": -4.71}}, "dipole_e_Å": -0.9}, {"state": "the arriving gas", "is": "a molecule of HCl", "lengths_Å": {"Cl81–H82": 1.28}, "stiff_vibrations_per_cm": [2972], "bonded_neighbours_Å": {"Cl81": "H82 1.28", "H82": "Cl81 1.28"}, "loewdin_charges_e": {"Cl81": -0.19, "H82": 0.28, "mean of all atoms": 0.05}, "homo_lumo_gap_eV": {"r²SCAN+rVV10": 7.77, "HSE06-D3(BJ)": 8.29}}, {"state": "the path's start", "is": "a minimum", "energy_eV": -0.16, "lengths_Å": {"Ge50–Cl81": 5.14, "Si53–H82": 4.27, "Cl81–H82": 1.29, "Ge50–Si53": 2.46}, "stiff_vibrations_per_cm": [2861], "bonded_neighbours_Å": {"Ge50": "Cl74 2.18, Si47 2.40, Si42 2.41, Si53 2.46", "Si53": "Cl77 2.04, Ge46 2.38, Ge45 2.39, Ge50 2.46", "Cl81": "H82 1.29", "H82": "Cl81 1.29"}, "loewdin_charges_e": {"Ge50": 0.24, "Si53": 0.45, "Cl81": -0.2, "H82": 0.25, "mean of all atoms": 0.04}, "gap_eV": {"r²SCAN+rVV10": 1.48, "HSE06-D3(BJ)": 1.89}, "dipole_e_Å": -1.1}, {"state": "the saddle", "is": "a saddle", "energy_eV": 1.5, "lengths_Å": {"Ge50–Cl81": 3.18, "Si53–H82": 1.71, "Cl81–H82": 1.85, "Ge50–Si53": 3.04}, "angles_deg": {"H82–Cl81–Ge50": 30, "Si53–Ge50–Cl81": 59, "Cl81–H82–Si53": 119, "Ge50–Si53–H82": 32}, "imaginary_wavenumber_per_cm": 708, "stiff_vibrations_per_cm": [1306], "bonded_neighbours_Å": {"Ge50": "H82 1.83, Cl74 2.14, Si42 2.39, Si47 2.40", "Si53": "H82 1.71, Cl77 2.03, Ge46 2.38, Ge45 2.39", "Cl81": "none", "H82": "Si53 1.71, Ge50 1.83"}, "loewdin_charges_e": {"Ge50": 0.41, "Si53": 0.57, "Cl81": -0.42, "H82": 0.04, "mean of all atoms": 0.04}, "gap_eV": {"r²SCAN+rVV10": 1.38, "HSE06-D3(BJ)": 1.81}, "dipole_e_Å": -1.04}, {"state": "the path's end", "is": "a minimum", "energy_eV": 0.16, "lengths_Å": {"Ge50–Cl81": 2.17, "Si53–H82": 1.49, "Cl81–H82": 2.55, "Ge50–Si53": 3.56}, "stiff_vibrations_per_cm": [2153], "bonded_neighbours_Å": {"Ge50": "Cl81 2.17, Cl74 2.19, Si47 2.41, Si42 2.42", "Si53": "H82 1.49, Cl77 2.03, Ge46 2.35, Ge45 2.36", "Cl81": "Ge50 2.17", "H82": "Si53 1.49"}, "loewdin_charges_e": {"Ge50": 0.51, "Si53": 0.58, "Cl81": -0.22, "H82": -0.13, "mean of all atoms": 0.04}, "gap_eV": {"r²SCAN+rVV10": 1.47, "HSE06-D3(BJ)": 1.89}, "dipole_e_Å": -0.91}]}, "structures": {"about": "Positions in Å of the reacting groups and the atoms that hold them, with the vacuum along +z. The minima and saddles are r²SCAN+rVV10's. The slab is periodic in its plane, so two bonded atoms may be printed a cell apart.", "the path's start": "Si42 6.97 6.84 13.84; Ge45 9.65 4.23 13.86; Ge46 12.36 6.97 13.92; Si47 9.78 9.63 13.89; Ge50 8.82 7.78 15.07; Si53 10.55 6.04 15.15; Cl74 8.23 8.31 17.10; Cl77 11.00 5.57 17.08; Cl81 10.86 8.40 19.75; H82 10.03 8.23 18.78", "the saddle": "Si42 6.90 6.78 13.79; Ge45 9.62 4.22 13.83; Ge46 12.41 6.99 13.99; Si47 9.81 9.67 13.95; Ge50 8.54 7.96 15.05; Si53 10.72 5.84 15.19; Cl74 7.56 8.57 16.86; Cl77 11.27 4.86 16.88; Cl81 10.99 8.26 17.06; H82 10.00 7.24 15.89", "the path's end": "Si42 6.97 6.83 13.87; Ge45 9.67 4.12 13.81; Ge46 12.46 6.96 13.87; Si47 9.78 9.65 13.93; Ge50 8.35 8.25 15.27; Si53 10.85 5.73 15.06; Cl74 6.81 9.62 16.00; Cl77 11.30 5.23 16.97; Cl81 8.97 7.72 17.28; H82 9.78 6.76 15.05"}, "run_times": ["search for the step's paths with the learned potential PET-MAD and D3(BJ) (82 atoms): 2,624 s on 16 vCPUs (AMD EPYC).", "starts for a second search with the learned potential PET-MAD and D3(BJ) (82 atoms): 187 s on 8 vCPUs (AMD EPYC).", "searches for saddles and their ends with a learned potential, and not DFT (82 atoms): 30 s on one shared H100.", "single points on a second search's paths with the learned potential PET-MAD and D3(BJ) (82 atoms): 39 s on 4 vCPUs (AMD EPYC).", "r²SCAN+rVV10 relaxation, with the learned potential PET-MAD choosing the steps, 4 runs (80 to 82 atoms): 54 to 173 s each on 16 vCPUs (AMD EPYC 9755, Intel Xeon).", "r²SCAN+rVV10 single point, with a search for lower electronic states, 7 runs (80 to 82 atoms): 95 to 196 s each on 16 vCPUs (AMD EPYC, AMD EPYC 9755, Intel Xeon).", "r²SCAN+rVV10 relaxation of a molecule in the DFT code, with the learned potential PET-MAD choosing the steps (2 atoms): 11 s on 8 vCPUs (AMD EPYC).", "r²SCAN+rVV10 single point of a molecule in the DFT code, with a search for lower electronic states (2 atoms): 14 s on 8 vCPUs (AMD EPYC).", "r²SCAN+rVV10 search for saddles and their ends in the DFT code, with the learned potential PET-MAD choosing the steps (82 atoms): 1,461 s on 16 vCPUs (AMD EPYC 9755).", "rev-vdW-DF2 single point, with a search for lower electronic states, 2 runs (80 to 82 atoms): 73 to 108 s each on 16 vCPUs (AMD EPYC, AMD EPYC 9755).", "RPBE single point, with a search for lower electronic states, 2 runs (80 to 82 atoms): 45 to 115 s each on 16 vCPUs (AMD EPYC, AMD EPYC 9755).", "HSE06-D3(BJ) single point, with a search for lower electronic states (82 atoms): 18 s on one H100.", "ωB97M-V single point, with a search for lower electronic states (82 atoms): 47 s on one H100.", "rev-vdW-DF2 single point of a molecule in the DFT code, with a search for lower electronic states (2 atoms): 8 s on 8 vCPUs (AMD EPYC).", "RPBE single point of a molecule in the DFT code, with a search for lower electronic states (2 atoms): 5 s on 8 vCPUs (AMD EPYC).", "HSE06-D3(BJ) single point of a molecule in the DFT code, with a search for lower electronic states (2 atoms): 11 s on 8 vCPUs (AMD EPYC).", "ωB97M-V single point of a molecule in the DFT code, with a search for lower electronic states (2 atoms): 29 s on 8 vCPUs (AMD EPYC).", "HSE06-D3(BJ) single point, with a search for lower electronic states (80 atoms): 18 s on one H200.", "ωB97M-V single point, with a search for lower electronic states (80 atoms): 41 s on one H200.", "rev-vdW-DF2 single points on 3 structures in the DFT code, with a search for lower electronic states (82 atoms): 217 s on 16 vCPUs (AMD EPYC).", "RPBE single points on 3 structures in the DFT code, with a search for lower electronic states (82 atoms): 221 s on 16 vCPUs (Intel Xeon).", "HSE06-D3(BJ) single points on 3 structures in the DFT code, with a search for lower electronic states (82 atoms): 3,680 s on 16 vCPUs (Intel Xeon).", "ωB97M-V single points on 3 structures in the DFT code, with a search for lower electronic states (82 atoms): 10,248 s on 16 vCPUs (Intel Xeon).", "r²SCAN+rVV10 force constants by finite differences in the DFT code, 4 runs (80 to 82 atoms): 559 to 1,221 s each on 16 vCPUs (AMD EPYC, AMD EPYC 9755, Intel Xeon).", "r²SCAN+rVV10 force constants by finite differences in the DFT code (2 atoms): 21 s on 8 vCPUs (AMD EPYC)."]}